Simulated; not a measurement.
{"formula": "La10Ge3Se7", "space_group": "C2/m", "property": "relaxed structure and formation energy", "method": {"name": "r²SCAN+rVV10", "program": "dft"}, "notes": ["A learned potential took the relaxation's first steps, and DFT finished it. No distortion of lower symmetry was looked for, except any that an order of spins or orbitals brings, so the crystal may be unstable against one.", "The hull is built from a list of measured and predicted phases of these elements, in the same method. Most of those were relaxed by a learned potential and then loosely by DFT, which in a few left the potential's cell as it was.", "The states at the Fermi level are averaged over about 0.1 eV.", "A label such as La1 counts that element's sites, in the structure's order.", "The formation energy is relative to double hcp La, diamond Ge and trigonal Se.", "Our list of phases has no other structure of this formula, so none was compared."], "values": {"formation_energy_eV_per_atom": -1.968, "energy_above_hull_meV_per_atom": 0, "cohesive_energy_eV_per_atom": 5.64, "band_gap_eV": 0.0, "states_at_fermi_level_per_eV_per_atom": 0.38, "unenhanced_sommerfeld_coefficient_mJ_per_K2_per_mol_of_atoms": 0.9, "density_g_per_cm3": 6.19, "volume_Å3_per_atom": 28.98, "magnetic_order": "none", "dimensions_of_bonding": 3, "is_polar": false, "nearest_neighbours_Å": {"La–Ge": 3.02, "La–Se": 3.06}, "neighbours": {"La1": "1 Ge at 3.02 Å and 5 Se (2 at 3.06, 2 at 3.07 and 1 at 3.13 Å)", "La2": "2 Ge at 3.03 and 3.04 Å and 4 Se at 3.07 to 3.12 Å", "La3": "2 Ge at 3.05 and 3.07 Å and 4 Se (3 at 3.07 and 1 at 3.08 Å)", "Ge1 and Ge2": "6 La at 3.02 to 3.07 Å [octahedron]", "Se1, Se2, Se3 and Se4": "6 La at 3.06 to 3.13 Å"}, "lowest_mixture_of_other_formulas": [{"formula": "La3GeSe2", "space_group": "Immm", "share_of_atoms": 0.6, "formation_energy_eV_per_atom": -1.928, "structure_is_from": "OQMD"}, {"formula": "La4GeSe3", "space_group": "I4/mmm", "share_of_atoms": 0.4, "formation_energy_eV_per_atom": -2.027, "structure_is_from": "Alexandria"}], "energy_above_that_mixture_meV_per_atom": 0}, "structure": {"cell": {"a": 7.525, "b": 21.694, "c": 7.535, "beta": 109.55}, "sites": [["La", "4i", 0.2461, 0, 0.7551], ["La", "8j", 0.25, 0.2985, 0.2576], ["La", "8j", 0.2493, 0.4001, 0.7499], ["Ge", "2a", 0, 0, 0], ["Ge", "4h", 0, 0.3013, 0.5], ["Se", "2d", 0, 0.5, 0.5], ["Se", "4g", 0, 0.2001, 0], ["Se", "4g", 0, 0.3998, 0], ["Se", "4h", 0, 0.0993, 0.5]], "relaxed_in": "r²SCAN+rVV10", "before_relaxation": {"source": "a guess, made by putting other elements into another crystal's structure, and relaxing or resizing it with learned potentials", "space_group": "C2/m", "cell": {"a": 7.572, "b": 21.77, "c": 7.558, "beta": 109.51}, "sites": [["La", "4i", 0.2424, 0, 0.7573], ["La", "8j", 0.249, 0.2976, 0.2604], ["La", "8j", 0.2487, 0.4003, 0.7499], ["Ge", "2a", 0, 0, 0], ["Ge", "4h", 0, 0.3016, 0.5], ["Se", "2d", 0, 0.5, 0.5], ["Se", "4g", 0, 0.1995, 0], ["Se", "4g", 0, 0.4006, 0], ["Se", "4h", 0, 0.0993, 0.5]]}}, "notes_on_the_results": {"notes": ["Through its 5 Se, La1 shares edges with 8 La, and corners with 9 La (La–Se–La 89 to 180°). Through its 4 Se, La2 shares edges with 5 La, and corners with 10 La (La–Se–La 88 to 179°). Through its 4 Se, La3 shares edges with 4 La, and corners with 12 La (La–Se–La 89 to 180°). That count leaves out Ge.", "The relaxed crystal is itself among the listed phases, one built by analogy with a form of Sm₁₀Sb₃Se₇.", "No lower state came from starting with parallel spins."], "on_the_method": {"known_error": "On compounds with a large volume per atom in our tests, it missed measured formation enthalpies by 0.06 eV per atom and volumes by 1.7% on average. Its competing phases and elements may have used any of our builds. Put on one zero, their energies agreed within 0.13 meV per atom in nine of ten, but about one magnetic run in fifty ended in another state."}}, "run_times": {"relaxation_and_ground_state": ["The learned potential PET-MAD, first guess at the structure, which DFT may not use (20 atoms): 13 s on 4 vCPUs (AMD EPYC).", "r²SCAN+rVV10 single point, 5 runs (20 atoms): from 11 s (60 k-points, light settings) to 32 s (192 k-points) on 16 vCPUs (AMD EPYC), summing to 95 s.", "r²SCAN+rVV10 relaxation (20 atoms, 75 k-points, 5 steps): 38 s on 16 vCPUs (AMD EPYC).", "r²SCAN+rVV10 single point with band energies (20 atoms, 108 k-points, bands at 150 k-points): 60 s on 16 vCPUs (AMD EPYC).", "Together these used 52 vCPU-minutes."]}}